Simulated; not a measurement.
{"formula": "GaZr6N4", "space_group": "Cmcm", "property": "relaxed structure and formation energy", "method": {"name": "r²SCAN", "program": "dft", "known_error": "On compounds other than oxides and halides in our tests, it missed measured formation enthalpies by 0.06 eV per atom and volumes by 1.6% on average. Its competing phases and elements may have used any of our builds. Put on one zero, their energies agreed within 0.13 meV per atom in nine of ten, but about one magnetic run in fifty ended in another state."}, "notes": ["A learned potential took the relaxation's first steps, and DFT finished it. No distortion of lower symmetry was looked for, except any that an order of spins or orbitals brings, so the crystal may be unstable against one.", "The hull is built from a list of measured and predicted phases of these elements, in the same method. Most of those were relaxed by a learned potential and then loosely by DFT, which in a few left the potential's cell as it was.", "In our tests the cohesive energies of 22 transition metals missed by 0.4 eV per atom on average, and a compound carries its elements' errors in proportion.", "The states at the Fermi level are averaged over about 0.1 eV.", "A label such as Zr1 counts that element's sites, in the structure's order.", "The formation energy is relative to α-Ga, ω-Zr (lower in r²SCAN than its usual form) and N₂ molecules.", "Our list of phases has no other structure of this formula, so none was compared."], "values": {"formation_energy_eV_per_atom": -1.559, "energy_above_hull_meV_per_atom": 46, "cohesive_energy_eV_per_atom": 6.66, "band_gap_eV": 0.0, "states_at_fermi_level_per_eV_per_atom": 0.43, "unenhanced_sommerfeld_coefficient_mJ_per_K2_per_mol_of_atoms": 1.02, "density_g_per_cm3": 7.1, "volume_Å3_per_atom": 14.32, "magnetic_order": "none", "dimensions_of_bonding": 3, "is_polar": false, "nearest_neighbours_Å": {"Zr–N": 2.21, "Ga–Zr": 2.7}, "neighbours": {"Ga": "8 Zr (2 at 2.70, 4 at 2.76 and 2 at 3.17 Å)", "Zr1": "6 N (2 at 2.30 and 4 at 2.35 Å) and 12 Zr (4 at 3.08, 4 at 3.28 and 4 at 3.34 Å) [ZrN₆ octahedron]", "Zr2": "2 N at 2.30 Å (151° apart), 2 Ga at 2.70 Å and 10 Zr (4 at 3.14, 2 at 3.34 and 4 at 3.45 Å) [1 more Ga at 3.37 Å]", "Zr3": "5 N (1 at 2.24, 2 at 2.30 and 2 at 2.37 Å), 12 Zr at 3.10 to 3.45 Å and 1 Ga at 3.17 Å", "Zr4": "3 N (1 at 2.21 and 2 at 2.26 Å), 2 Ga at 2.76 Å and 10 Zr at 3.08 to 3.46 Å", "N1": "6 Zr (2 at 2.26 and 4 at 2.30 Å)", "N2": "6 Zr at 2.21 to 2.37 Å"}, "shortest_distances_of_other_pairs_Å": {"Ga–Ga": 3.34}, "lowest_mixture_of_other_formulas": [{"formula": "ZrN", "space_group": "P6_3/mmc", "share_of_atoms": 0.545, "formation_energy_eV_per_atom": -1.953, "structure_is_from": "our own calculations"}, {"formula": "Zr3GaN", "space_group": "Cmcm", "share_of_atoms": 0.455, "formation_energy_eV_per_atom": -1.187, "structure_is_by_analogy": true}], "energy_above_that_mixture_meV_per_atom": 46}, "structure": {"cell": {"a": 3.341, "b": 10.996, "c": 17.148}, "sites": [["Ga", "4c", 0, 0.1609, 0.25], ["Zr", "4a", 0, 0, 0], ["Zr", "4c", 0, 0.8541, 0.25], ["Zr", "8f", 0, 0.2767, 0.0809], ["Zr", "8f", 0, 0.4625, 0.6491], ["N", "8f", 0, 0.0933, 0.6201], ["N", "8f", 0, 0.3613, 0.538]], "relaxed_in": "r²SCAN", "before_relaxation": {"source": "a calculated one from the Alexandria database", "space_group": "Cmcm", "cell": {"a": 3.355, "b": 11.063, "c": 17.277}, "sites": [["Ga", "4c", 0, 0.1595, 0.25], ["Zr", "4a", 0, 0, 0], ["Zr", "4c", 0, 0.8546, 0.25], ["Zr", "8f", 0, 0.2773, 0.0804], ["Zr", "8f", 0, 0.4626, 0.6485], ["N", "8f", 0, 0.0935, 0.6206], ["N", "8f", 0, 0.3613, 0.5383]]}}, "notes_on_the_results": {"notes": ["Through its 2 to 6 N, each Zr shares edges with 0 to 12 Zr, and corners with 6 to 10 Zr (Zr–N–Zr 87 to 178°). That count leaves out Ga.", "The ZrN in the mixture lies 16 meV per atom below a measured form, which is in space group Fm-3m (COD 1538058).", "No lower state came from starting with parallel or opposed spins."]}, "run_times": {"relaxation_and_ground_state": ["The learned potential PET-MAD, first guess at the structure, which DFT may not use (22 atoms): 10 s on 4 vCPUs (AMD EPYC).", "r²SCAN single point, 9 runs: from 19 s (22 atoms, 96 k-points, light settings) to 1.8 min (44 atoms, 48 k-points, spin-polarised, light settings) on 4 vCPUs, summing to 7.2 min.", "r²SCAN single point, 2 runs (22 atoms): 15 s (96 k-points, spin-polarised, light settings) and 19 s (300 k-points) on 16 vCPUs (AMD EPYC).", "r²SCAN single point (44 atoms, 48 k-points, spin-polarised, light settings): 4 s on one H100 GPU.", "r²SCAN relaxation (22 atoms, 160 k-points, 6 steps): 15 s on 16 vCPUs (AMD EPYC).", "r²SCAN single point with band energies (22 atoms, 160 k-points, bands at 143 k-points): 68 s on 4 vCPUs (Intel Xeon 6975P-C).", "Together these used 47 vCPU-minutes and 4 s of an H100."]}}